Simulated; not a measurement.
{"film": "amorphous In–Ga–Zn oxide (In:Ga:Zn = 3:1:1)", "defect": "an oxygen vacancy", "method": "Plane-wave PAW DFT in VASP 6.6.1, with the potentials In_d, Ga_d_GW, Zn, O and H, at 450 eV, in a periodic amorphous cell of about 72 metal atoms, made self-consistent at the one k-point (¼, ¼, ¼). Each run begins with a rough one in PBEsol, which in a charged cell gives a BRMIX warning, as it starts from neutral atoms. Every run is a single point at a structure that r²SCAN relaxed in our DFT code, in a cell that a learned potential had quenched. A defect's structure is a minimum from a search about one site. It needn't be the lowest there, nor its charge the stable one. The cell has one defect for about 100 O, and a uniform background cancels any charge. Its O are matched to the perfect film's by the least movement, which also names any vacant site, and a distance from the defect is from the nearest of that site and its H. The O K edge is the absorption of X-rays by one O's 1s electron, in the dipole approximation, as the mean of three polarisations. The cell is made self-consistent, without spin, with a whole 1s electron or half of one taken from that O and from the cell, in the meta-GGA r²SCAN or LAK. With that density held, the empty levels are found at four special k-points. A line's energy is its level, plus the cost in total energy of the whole hole in the same functional, plus one constant for each method, which puts crystalline ZnO's highest peak at 537.6 eV, the median of seven published spectra, which span 1.1 eV. Lines are Gaussians, 1 eV wide at half height, and there are no vibrations or excitations of a second electron. Everything is for 528 to 548 eV. The edge is where the cross-section first reaches 0.25 Mb, the mean energy is weighted by it, and a peak is a maximum that stands out by 3% of the highest. An initial-state shift is the depth of r²SCAN's 1s level with no hole, less the mean in the perfect cell. For that, the levels of the half of the atoms that lie furthest from the defect are aligned with the perfect cell's. The O is the hydroxyl's, or at a vacancy the one within 4 Å whose level the vacancy changes most, up or down. It's compared with the O at the same site of the perfect film. A film's spectrum would be the mean over all its O. The initial-state shifts aren't corrected for the charged defect's periodic images or background. In, Ga and Zn count as bonded to O within 2.65, 2.35 and 2.5 Å, and to H within 2.45, 2.2 and 2.25, and H to O within 1.3.", "film's_making": "The film is modelled by 8 cubic, periodic and stoichiometric cells of 168 atoms, with no surface and no hydrogen of their own. A learned potential cooled each from a melt, at 10 K/ps from 1,900 to 700 K, at no pressure. r²SCAN relaxed the cells to zero pressure, though a cube keeps a shear stress of about 1 GPa, and aged them: it put a vacancy (neutral, and +2) or a proton at each O, or a hydride beside each metal atom, relaxed, undid that and relaxed again, and kept any form that was over 0.04 eV lower with no O–O or metal–metal bond. A wider search can still find lower ones. A sputtered or ALD film isn't made so, and its structure may differ.", "known_errors": "At three sites in r²SCAN with a whole hole, a 3×3×3 mesh in place of the four k-points changed the cross-section by 1% on average, and moved the edge and peaks by at most 0.1 eV, though a faint peak can come or go. No larger cell was tried, and no second code has repeated a spectrum.", "lab_check": "Six measured peaks of crystalline β-Ga₂O₃, In₂O₃ and Mg(OH)₂ were compared with our nearest ones. On the scale that we had fixed beforehand, from the highest peaks of ZnO and MgO, r²SCAN's with a whole hole were 1.0 eV off on average, or 30% of the peaks' spacing, which misses our bar of 15%. That matched different peaks of MgO, so after seeing the spectra we set the scale here on ZnO alone. On it the miss is 0.5 eV (15%) with a whole hole in either functional, which is no fresh test. Half a hole does as well on the oxides, but gives no separate first peak in the hydroxide. The heights weren't checked, and we found no measured spectrum of a film like these or of a defect.", "series": "O K edges: oxygen vacancies in amorphous In–Ga–Zn oxide (In:Ga:Zn = 3:1:1)", "cell": {"name": "cell 5, site 107", "atoms_with_no_defect": "In42 Ga14 Zn14 O98", "side_Å": 13.07, "film's_density_g/cm³": 6.27}, "charge": "+2", "metals_about_the_vacant_site_in_the_perfect_film": "In3Zn", "atoms_within_4_Å_of_the_defect_or_described_below,_by_their_numbers_in_this_cell,_xyz_in_Å": "the vacant site: 0.00 0.00 0.00; In 31: -1.06 0.04 1.97; In 24: -1.61 -1.33 -1.12; O 77: 0.47 -1.57 -1.85; Zn 59: 0.14 2.52 -0.85; O 95: -2.56 -0.63 0.63; In 5: 2.09 -1.70 -0.54; O 93: -1.41 2.04 1.45; Zn 68: 2.25 1.14 1.43; O 104: 0.87 0.50 2.73; O 127: 1.32 1.62 -2.08; O 88: 2.99 0.26 -0.13; O 74: -1.48 0.27 -2.61; O 126: 1.20 2.82 0.75; O 96: 2.04 -2.07 1.57; O 137: -1.01 -3.20 -0.34; In 19: 0.53 -0.02 -3.41; O 92: -0.61 -2.10 2.70; O 110: -1.46 3.20 -1.65; Zn 57: -0.37 -3.63 1.47", "O": "atom 77", "is": "the most changed O within 4 Å", "neighbours_(and_how_many_O_each_metal_has)": "In at 2.08 Å (5 O), In at 2.20 Å (6 O), In at 2.22 Å (5 O), In at 2.34 Å (5 O)", "from_the_defect_Å": 2.47, "in_the_perfect_film": "In at 2.12 Å (5 O), In at 2.15 Å (5 O), In at 2.18 Å (6 O), In at 2.36 Å (6 O)", "moved_from_there_Å": 0.28, "initial-state_shift_in_r²SCAN_eV": 0.79, "of_which_the_change_from_the_perfect_film_eV": 0.49, "absorption_in_the_perfect_film": {"cross-section_in_Mb_at_every_0.5_eV_from_528_eV": {"r²SCAN, whole hole": "0.00 0.00 0.00 0.00 0.00 0.02 0.08 0.23 0.56 0.95 1.18 1.05 0.83 0.74 0.64 0.53 0.49 0.50 0.49 0.48 0.53 0.59 0.65 0.72 0.71 0.62 0.54 0.49 0.47 0.46 0.40 0.35 0.34 0.33 0.32 0.33 0.36 0.37 0.36 0.32 0.31", "r²SCAN, half a hole": "0.00 0.00 0.00 0.00 0.01 0.05 0.13 0.28 0.53 0.94 1.26 1.20 1.02 0.91 0.75 0.66 0.63 0.59 0.55 0.58 0.64 0.69 0.77 0.82 0.80 0.75 0.70 0.66 0.64 0.56 0.47 0.43 0.40 0.38 0.37 0.39 0.43 0.42 0.37 0.35 0.38", "LAK, whole hole": "0.00 0.00 0.00 0.00 0.01 0.03 0.09 0.27 0.63 1.00 1.12 0.94 0.76 0.73 0.66 0.54 0.48 0.47 0.47 0.47 0.51 0.55 0.60 0.68 0.68 0.60 0.53 0.48 0.46 0.46 0.42 0.36 0.34 0.32 0.32 0.33 0.35 0.37 0.35 0.31 0.30"}, "peaks_in_eV_(and_Mb)": {"r²SCAN, whole hole": "533.0 (1.19), 539.7 (0.72), 546.5 (0.37)", "r²SCAN, half a hole": "533.1 (1.28), 539.6 (0.82), 546.1 (0.43)", "LAK, whole hole": "532.9 (1.13), 539.7 (0.69), 546.5 (0.37)"}, "edge_eV": {"r²SCAN, whole hole": 531.54, "r²SCAN, half a hole": 531.42, "LAK, whole hole": 531.45}, "mean_energy_eV": {"r²SCAN, whole hole": 538.33, "r²SCAN, half a hole": 538.4, "LAK, whole hole": 538.3}}, "absorption_with_the_defect": {"cross-section_in_Mb_at_every_0.5_eV_from_528_eV": {"r²SCAN, whole hole": "0.00 0.00 0.00 0.00 0.02 0.08 0.16 0.30 0.66 1.07 1.16 0.97 0.77 0.72 0.70 0.56 0.43 0.43 0.48 0.47 0.48 0.52 0.52 0.51 0.55 0.60 0.58 0.53 0.49 0.44 0.43 0.45 0.44 0.38 0.33 0.33 0.36 0.38 0.39 0.39 0.38", "r²SCAN, half a hole": "0.00 0.00 0.00 0.01 0.04 0.13 0.23 0.39 0.64 0.99 1.29 1.22 1.00 0.94 0.84 0.63 0.54 0.57 0.56 0.55 0.60 0.61 0.59 0.61 0.68 0.72 0.68 0.63 0.58 0.54 0.53 0.53 0.49 0.42 0.39 0.39 0.42 0.44 0.43 0.41 0.42", "LAK, whole hole": "0.00 0.00 0.00 0.00 0.03 0.11 0.18 0.36 0.75 1.09 1.07 0.85 0.69 0.70 0.72 0.57 0.43 0.43 0.46 0.45 0.46 0.49 0.48 0.48 0.52 0.58 0.56 0.51 0.47 0.43 0.42 0.45 0.44 0.38 0.33 0.33 0.36 0.38 0.39 0.39 0.37"}, "peaks_in_eV_(and_Mb)": {"r²SCAN, whole hole": "532.9 (1.17), 540.6 (0.60)", "r²SCAN, half a hole": "533.1 (1.31), 540.5 (0.72)", "LAK, whole hole": "532.7 (1.12), 534.8 (0.73), 540.6 (0.58), 543.6 (0.46)"}, "edge_eV": {"r²SCAN, whole hole": 531.38, "r²SCAN, half a hole": 531.1, "LAK, whole hole": 531.28}, "mean_energy_eV": {"r²SCAN, whole hole": 538.36, "r²SCAN, half a hole": 538.34, "LAK, whole hole": 538.32}}, "change_from_the_perfect_film_eV": {"edge": {"r²SCAN, whole hole": -0.15, "r²SCAN, half a hole": -0.33, "LAK, whole hole": -0.18}, "mean energy": {"r²SCAN, whole hole": 0.02, "r²SCAN, half a hole": -0.07, "LAK, whole hole": 0.02}}, "run_times": ["r²SCAN ground state, with core levels and field gradients, in VASP, 2 runs (167 to 168 atoms): 960 to 1,169 s each on 16 vCPUs (AMD EPYC, Intel Xeon).", "r²SCAN single point with a core hole, and its absorption at that density, in VASP, 2 runs (167 to 168 atoms): 2,006 to 2,866 s each on 16 vCPUs (AMD EPYC, Intel Xeon).", "r²SCAN single point with half a core hole, and its absorption at that density, in VASP, 2 runs (167 to 168 atoms): 2,024 to 2,379 s each on 16 vCPUs (AMD EPYC).", "LAK single point with a core hole, and its absorption at that density, in VASP, 2 runs (167 to 168 atoms): 3,606 to 3,663 s each on 16 vCPUs (AMD EPYC).", "LAK ground state, with core levels and field gradients, in VASP, 2 runs (167 to 168 atoms): 1,023 to 1,102 s each on 16 vCPUs (AMD EPYC)."]}